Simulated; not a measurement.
{"formula": "LiAc2MoO6", "space_group": "P2_1/c", "property": "effective masses", "method": {"name": "r²SCAN+U without spin–orbit coupling or phonons, as the bare bands' conductivity masses, averaged over each edge's carriers at 300 K", "program": "The DFT code and BoltzTraP2 26.3.1"}, "notes": ["A carrier's mass is the harmonic mean over directions.", "The distance to the next band is the least at one k-point, among the states within 0.1 eV of the edge.", "A density-of-states mass is that of one band with both spins which would hold as many carriers.", "Spin–orbit coupling on its heavy atoms can change the masses markedly.", "The moments are held in their order, which a real crystal may have lost at 300 K. Another order, even of nearly the same energy, can halve or double a heavy mass.", "These masses can depend strongly on the U, and with the same U two codes differed by a quarter in one of our tests. Real carriers in such a crystal may hop as small polarons, which are left out.", "The remaining notes are on the crystal's structure and ground state.", "The gap in r²SCAN+U may be too narrow, but a U on Mo or W can also open a gap in a crystal that is really a metal.", "r²SCAN+U can choose the wrong magnetic order, or give one to a crystal that really has none.", "A U can give moments to a compound with one d electron that really has none, as it does the metal SrVO₃, and VO₂, whose ions really pair."], "caution": "Some of these results are doubtful; see the notes after them.", "structure": {"cell": {"a": 5.724, "b": 5.634, "c": 9.977, "beta": 125.5}, "sites": [["Li", "2a", 0, 0, 0], ["Ac", "4e", 0.2504, 0.0293, 0.7466], ["Mo", "2d", 0.5, 0, 0.5], ["O", "4e", 0.1918, 0.0056, 0.2585], ["O", "4e", 0.2598, 0.71, 0.0348], ["O", "4e", 0.3303, 0.2329, 0.0351]], "relaxed_in": "r²SCAN+U (U = 2.7 eV on Mo)", "starting_structure": "a guess, made by putting other elements into another crystal's structure, and relaxing or resizing it with learned potentials"}, "values": {"electron_mass_mₑ": 3.5, "electron_masses_by_direction_mₑ": {"along b": 1.8, "at 8° from [10−1]": 5.1, "at 27° from the normal to the bc plane": 11}, "electron_density_of_states_mass_mₑ": 3.3, "effective_density_of_conduction_states_at_300_K_per_cm3": 1.5e+20, "conduction_bottom_at": "Γ", "distance_to_the_next_conduction_band_of_its_spin_eV": 0.0, "distance_to_the_conduction_bottom_of_the_other_spin_eV": 0.44, "hole_mass_mₑ": 3.9, "hole_masses_by_direction_mₑ": {"at 26° from the normal to the ab plane": 3.2, "along b": 3.6, "at 9° from [10−1]": 5.6}, "hole_density_of_states_mass_mₑ": 2.5, "effective_density_of_valence_states_at_300_K_per_cm3": 1e+20, "valence_top_at": "Γ", "distance_to_the_next_valence_band_of_its_spin_eV": 0.13, "distance_to_the_valence_top_of_the_other_spin_eV": 1.92}, "ground_state": {"method": "r²SCAN+U", "program": "dft", "energy_above_hull_meV_per_atom": 0, "magnetic_order": "ferromagnetic"}, "notes_on_the_results": {"on_the_method": {"known_error": "We have no test on magnets or on bands as narrow as its electrons' and holes', whose masses depend strongly on the functional and the U, and whose real carriers often hop as small polarons."}}, "run_times": {"this_property": ["r²SCAN+U single point with band energies, 5 runs (20 atoms, 160 k-points, spin-polarised): from 65 s to 4.6 min (both of those: bands at 320 k-points) on 16 vCPUs, summing to 14 min.", "BoltzTraP2, band interpolation and Boltzmann transport (20 atoms, 7 bands, 570 irreducible k-points): 5 s on 4 vCPUs (AMD EPYC).", "Together these used 3.6 vCPU-hours."]}}